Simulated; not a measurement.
{"material": "amorphous Si₅₀Al₂₄Sc₁₇Y₉ oxynitride with 29% N", "family": "silicate, aluminate and oxynitride glasses", "design": {"Al": 24, "Mg": 0, "Sr": 0, "La": 0, "Y": 9, "Sc": 17, "Ta": 0, "Ti": 0, "nitrogen": 29}, "nominal_atomic_percent": {"Si": 19.77, "Al": 9.49, "Sc": 6.72, "Y": 3.56, "O": 42.92, "N": 17.53}, "method": "A learned potential (a NEP fitted to r²SCAN) cooled 16 melts of about 402 atoms from 3839 K at 7 K/ps in LAMMPS. Anions were kept from pairing in the melts, and any percentage of N in the name is of the anions. The densities and neighbours are the potential's, at 300 K, over the 16 that stayed amorphous. The mean coordination counts the anions around a cation, which lie within 2.4 Å of Al, 2.75 Å of Sc, 2.1 Å of Si and 3 Å of Y, or 0.1 Å more for nitrogen. The neighbours are counted in the same way. The rest are means over small cells, which the potential quenched faster. r²SCAN in the DFT code relaxed the atoms without spin, in a cell whose volume the potential had set, and HSE06 was run on the result. A gap lies between a cell's highest filled and lowest empty levels at Γ, so tail and defect states count. The formation energy is from the elements' crystals and O₂ and N₂ molecules, with no correction. The quench is many orders of magnitude faster than any real melt's, and the glass has no hydrogen or pores, so a deposited film may be denser or lighter. This composition may crystallise, unmix or lose nitrogen when it is really melted.", "check_against_measurements": {"summary": "This method's density was compared with 56 measurements on bulk silicate, aluminate and oxynitride glasses, of which 23 were new after the potential's last refit. It was 4% low on average and 11% low at worst, in the only glass with Ta, and a change between two glasses was off by 3.7% (root mean square). Only one glass had Ti, and every one with nitrogen also had Mg, Sr, Sc, Y or La. The number density is the same quantity over the known mean mass, so it has the same errors. No deposited film was compared, and nor was any gap, formation energy or coordination number.", "properties": {"density": {"bar": "met", "least_change_taken_as_resolved": "8%"}, "number density": {"bar": "met", "least_change_taken_as_resolved": "8%"}}}, "density_g_per_cm3": {"mean": 3.174, "standard_error": 0.013}, "atoms_per_nm3": {"mean": 80.906, "standard_error": 0.344}, "mean_coordination": {"mean": 4.573, "standard_error": 0.012}, "formation_energy_ev_per_atom": {"mean": -2.575, "standard_error": 0.008}, "r2scan_gap_ev": {"mean": 3.403, "standard_error": 0.122}, "hse06_gap_ev": {"mean": 4.521, "standard_error": 0.127}, "each_glass_density_g_per_cm3": [3.187, 3.172, 3.193, 3.105, 3.175, 3.196, 3.206, 3.127, 3.291, 3.155, 3.235, 3.163, 3.055, 3.163, 3.153, 3.209], "neighbours": {"Al": {"O": {"number": 3.097, "distance_angstrom": 1.815}, "N": {"number": 1.131, "distance_angstrom": 1.893}}, "Sc": {"O": {"number": 4.264, "distance_angstrom": 2.174}, "N": {"number": 1.421, "distance_angstrom": 2.272}}, "Si": {"O": {"number": 2.266, "distance_angstrom": 1.653}, "N": {"number": 1.739, "distance_angstrom": 1.725}}, "Y": {"O": {"number": 5.183, "distance_angstrom": 2.388}, "N": {"number": 1.367, "distance_angstrom": 2.489}}}, "small_cells": {"asked": 6, "relaxed": 6, "with_hse06": 6, "whose_relaxation_ended_early": 0, "with_crystalline_order": 0}, "run_times": ["a learned potential's quench at 7 K/ps in LAMMPS, 4 melts to a run, 4 runs (402 atoms): 4,419 to 4,639 s each on 4 vCPUs (AMD EPYC).", "a learned potential's quench of 6 small cells in LAMMPS (81 atoms): 243 s on 4 vCPUs (AMD EPYC).", "r²SCAN relaxation, 6 runs (81 to 83 atoms): 30 to 93 s each on 16 vCPUs (Intel Xeon).", "r²SCAN single point, 6 runs (81 to 83 atoms): 9 to 15 s each on 16 vCPUs (Intel Xeon).", "HSE06 single point, 6 runs (81 to 83 atoms): 21 to 41 s each on 16 vCPUs (Intel Xeon)."]}